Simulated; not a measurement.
{"formula": "Pd8Ag2Al", "space_group": "C2/m", "property": "Bader charges", "method": {"name": "r²SCAN, with Bader's analysis of the density", "program": "our DFT code", "known_error": "In our tests on over 100 crystals, our DFT code's and VASP's mean charges of an element differed by 0.01 e in the median, and by about 0.3 e at most, in perchlorates, where our DFT code's match a calculation with all the electrons."}, "notes": ["Sites are numbered by element in the order of the structure's list, and are given only where an element's atoms differ by 0.05 e or more.", "A Bader charge is not an oxidation state: in a salt it's usually smaller, and in an alloy it also counts how the atoms share the space.", "Our own script averages the atoms' charges, and gives any maximum of the density on a bond between two like atoms of a non-metal or metalloid to those atoms.", "Electrons between the atoms, as in an electride, count as an atom's unless the density has a maximum there."], "values": {"mean_charges_e": {"Pd": -0.26, "Ag": 0.12, "Al": 1.82}, "charges_of_unlike_sites_e": {"Pd1": -0.23, "Pd2": -0.21, "Pd3": -0.34, "Pd4": -0.25}, "mean_basin_volumes_Å3": {"Pd": 16.2, "Ag": 15.2, "Al": 6.9}}, "structure": {"cell": {"a": 14.107, "b": 3.94, "c": 6.244, "beta": 106.05}, "sites": [["Pd", "4i", 0.0868, 0, 0.4403], ["Pd", "4i", 0.1776, 0, 0.9077], ["Pd", "4i", 0.3691, 0, 0.8298], ["Pd", "4i", 0.4556, 0, 0.2719], ["Ag", "4i", 0.2736, 0, 0.3632], ["Al", "2a", 0, 0, 0]], "relaxed_in": "r²SCAN", "starting_structure": "a calculated one from the Alexandria database"}, "ground_state": {"method": "r²SCAN", "program": "our DFT code", "energy_above_hull_meV_per_atom": 17, "magnetic_order": "none"}, "run_times": {"this_property": ["Our DFT code, r²SCAN single point with Bader charges (11 atoms, 600 k-points): 23 s on 16 vCPUs (Intel Xeon)."]}}